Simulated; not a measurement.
{"formula": "Mg3Ni3MnO8", "space_group": "R-3m", "property": "band gap", "method": {"name": "HSE06, without phonons or spin–orbit coupling", "program": "dft", "known_error": "In our tests on 44 magnetic insulators of 3d metals, HSE06 missed the measured gap, mostly an edge of absorption, by 0.7 eV on average, and was usually too wide."}, "notes": ["The least direct gap is taken within one spin.", "Excitations within a partly filled d shell can absorb light far below this gap.", "Coordinates of k are in the reciprocal axes of the conventional cell.", "The remaining notes are on the crystal's structure and ground state.", "r²SCAN+U can choose the wrong magnetic order, or give one to a crystal that really has none."], "caution": "The crystal's structure or ground state is in some doubt; see the notes after the results.", "structure": {"cell": {"a": 5.929, "c": 14.354}, "sites": [["Mg", "9d", 0.5, 0, 0.5], ["Ni", "9e", 0.5, 0, 0], ["Mn", "3b", 0, 0, 0.5], ["O", "6c", 0, 0, 0.2487], ["O", "18h", 0.1525, 0.8475, 0.576]], "relaxed_in": "r²SCAN+U (U = 2.4 eV on Ni and 1.7 eV on Mn)", "starting_structure": "a calculated one from the Materials Project"}, "values": {"band_gap_eV": 3.45, "gap_type": "between opposite spins", "valence_top_at": "Γ", "conduction_bottom_at": "zone-boundary point k = (0, 0.5, 1)", "least_direct_gap_eV": 3.68, "least_direct_gap_at": "zone-boundary point k = (0, 0.5, 1)", "sizes_of_the_largest_moments_within_atomic_spheres_μB": {"Mn": 2.69, "Ni": 1.71, "O": 0.12}}, "ground_state": {"method": "r²SCAN+U", "program": "dft", "energy_above_hull_meV_per_atom": 7, "band_gap_eV": 2.33, "magnetic_order": "ferrimagnetic"}, "notes_on_the_results": {"notes": ["The valence top is in the majority spin, and the conduction bottom in the other.", "The remaining notes are on the crystal's structure and ground state.", "In rougher runs, whose k-points may differ, another magnetic order has nearly the lowest one's energy, and a gap in r²SCAN+U that is about 0.3 eV wider."]}, "run_times": {"this_property": ["HSE06 single point (15 atoms, 4×4×4 k-mesh, spin-polarised): 30 s on 16 vCPUs (AMD EPYC)."]}}